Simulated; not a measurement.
{"formula": "La2ScTaO7", "space_group": "Imma", "property": "lattice thermal conductivity", "of": {"temperature_K": 600}, "method": {"name": "the phonons' Boltzmann equation with three-phonon, four-phonon and isotope scattering, and wave-like tunnelling between branches, on forces from r²SCAN", "program": "The DFT code, phono3py 4.13 and FourPhonon 1.3, with our own scripts for the force constants", "known_error": "In our tests near 300 K, some in PBEsol, crystals that were too anharmonic for this method or had imaginary modes came out at 0.3 to 4 times the measured value."}, "notes": ["The crystal is taken as perfectly ordered, and any mixing of its elements on one kind of site, as in a solid solution, would usually lower the conductivity, and greatly if their masses differ widely.", "An element's sites are numbered in the order in which the structure lists them.", "Wavevectors q are in the reciprocal axes of the conventional cell.", "The values leave out spin–orbit coupling.", "The remaining notes are on the crystal's structure and ground state.", "In a wide-gap oxide of Ti, V, Nb, Ta, Mo or W, the gap in r²SCAN is typically 0 to 15% below the measured edge of absorption, by our tests."], "caution": "Some of these results are doubtful; see the notes after them.", "structure": {"cell": {"a": 7.511, "b": 7.59, "c": 10.667}, "sites": [["La", "4a", 0, 0, 0], ["La", "4c", 0.25, 0.25, 0.25], ["Sc", "4d", 0.25, 0.25, 0.75], ["Ta", "4b", 0, 0, 0.5], ["O", "4e", 0, 0.25, 0.1281], ["O", "4e", 0, 0.25, 0.4371], ["O", "4e", 0, 0.25, 0.8415], ["O", "16j", 0.1931, 0.0375, 0.624]], "relaxed_in": "r²SCAN", "starting_structure": "a guess, made by putting other elements into another crystal's structure, and relaxing or resizing it with learned potentials"}, "values": {"conductivity_W_per_m_K": null}, "ground_state": {"method": "r²SCAN", "program": "dft", "energy_above_hull_meV_per_atom": 0, "magnetic_order": "none"}, "notes_on_the_results": {"notes": ["The conductivity isn't settled, since at 600 K the calculated widths of its phonons are on average 10.9% of their frequencies, and we trust this perturbation theory only up to 8%. The fitted force constants give no imaginary phonon.", "The solution itself came to 1.40 W/(m K), as a mean over directions. That and the figures below may be far off, and count as no values. In our tests, crystals that were too anharmonic mostly came out at 0.4 to 0.9 times their measured conductivities, but CuI at 4 times. The force constants were fitted to the forces in 64 randomly displaced supercells, with Born charges found by perturbation theory with r²SCAN.", "By direction, the solution came to 1.46 W/(m K) along a, 1.52 along b and 1.22 along c.", "The heat capacity is 2.82 MJ/(m³ K). In displacements as large as classical thermal motion's, the cubic forces are 21% of the harmonic ones. The strongest bonds set that figure, which says little of a loosely held atom. Over all the modes, most of which carry little heat, the phonons' widths are on average 10.9% of their frequencies. Four-phonon collisions make 22% of the scattering of those that carry the heat.", "Half of the heat is carried by phonons below 77 cm⁻¹, and nine tenths below 369, in a spectrum that reaches 840. Half is carried by free paths of over 2.0 nm, in modes that hold 0.93% of the heat capacity. Half is carried by phonons that are faster than 2.6 km/s, and half by those that live longer than 0.75 ps. These medians follow whichever modes still carry the heat, so more scattering can raise them.", "By frequency, in steps of 50 cm⁻¹ from zero, the shares of the heat are 29, 31, 9, 6, 5, 5, 4, 4, 2 and 1%, with 5% above 500. By branch, counted from the lowest at each wavevector, the first 6 carry 14, 18, 4, 2, 5 and 12%, and the other 60 together 45%.", "These are the 8 modes with the largest shares of the heat on this mesh of 250 wavevectors, each with its number of equivalent wavevectors, its frequency, speed and lifetime, and their joint share: branch 1 at q = (1/5, 0, 0), ×2, 30 cm⁻¹, 2.9 km/s, 13 ps, 4.3%; branch 6 at q = (0, 1/5, 1/5), ×4, 71 cm⁻¹, 6.0 km/s, 1.7 ps, 3.7%; branch 2 at q = (0, 1/5, 1/5), ×4, 37 cm⁻¹, 3.0 km/s, 6.3 ps, 3.4%; branch 6 at q = (1/5, 1/5, 0), ×4, 77 cm⁻¹, 5.3 km/s, 1.9 ps, 3.3%; branch 5 at q = (1/5, 0, 0), ×2, 55 cm⁻¹, 5.8 km/s, 2.3 ps, 2.9%; branch 6 at q = (1/5, 0, 1/5), ×4, 67 cm⁻¹, 5.7 km/s, 1.4 ps, 2.8%; branch 2 at q = (0, 0, 1/5), ×2, 23 cm⁻¹, 3.5 km/s, 9.7 ps, 2.7%; branch 2 at q = (1/5, 0, 0), ×2, 31 cm⁻¹, 3.3 km/s, 5.8 ps, 2.5%. The modes nearest Γ also stand for the longer waves that the mesh misses, so their shares, and those of the lowest frequencies, depend on the mesh. The four-phonon rates are sampled at random, so the lifetime and share of a mode that is scattered mostly that way can be far off.", "It would be 18% higher without four-phonon scattering, the same with one isotope of each element, and the same by relaxation times, which treat every collision as resisting the flow. Tunnelling between modes gives 58% of it, or 0.81 W/(m K), which is left out of the shares of the heat above. Our own correction for the longest sound waves, which phono3py's mesh samples poorly, gives 7% of the conductivity. In grains of 100 nm, whose walls scatter every phonon, it is 1.35 W/(m K), or 96% as much. That includes 0.81 W/(m K) of tunnelling, which was calculated again with the walls' scattering added to the modes' widths. Of the heat in those grains, tunnelling aside, half is carried below 80 cm⁻¹ and nine tenths below 378, and the lowest three branches carry 32%. With tunnelling, the conductivity within such a grain is 1.40 W/(m K) along a, 1.48 along b and 1.18 along c. Tunnelling isn't calculated again for the mean values without four-phonon scattering and with one isotope of each element, but is held at 0.81 W/(m K).", "By the fitted force constants, the lowest optical mode at Γ is 40 cm⁻¹, with 99% of its kinetic energy on La (78% on La2 and 21% on La1); and the lowest mode of the waves that double the cell, at q = (0, 1/2, 1/2), is 44 cm⁻¹, with 99% of its kinetic energy on La (82% on La2 and 17% on La1). A mode can be low because its atoms are heavy, so these shares needn't show which atom is held most loosely.", "At 600 K its phonons are strongly damped. Heat then also shifts their frequencies, which is left out, and can change the value by a third or more.", "A separate calculation of its harmonic spectrum, by frozen waves, found no imaginary mode at its own wavevectors."]}, "run_times": {"this_property": ["Drawing of randomly displaced supercells: 2 s on 4 vCPUs (AMD EPYC).", "r²SCAN single point, 52 runs: from 12 s (110 atoms, 2 k-points) to 38 s (110 atoms, 2×2×2 k-mesh) on 16 vCPUs, summing to 15 min.", "r²SCAN single point, 16 runs: from 26 s to 36 s (both of those: 66 atoms, 4 k-points) on 4 vCPUs (AMD EPYC), summing to 8.4 min.", "r²SCAN DFPT permittivity and Born charges with their ground state (22 atoms, 3×3×3 k-mesh, further k-points of its own for the field's response): 22 s on 16 vCPUs (AMD EPYC).", "phono3py and FourPhonon, phonon Boltzmann transport with three-phonon scattering and randomly sampled four-phonon processes, after a fit of force constants to given forces (22 atoms, 250 three-phonon q-points): 4.7 min on 16 vCPUs (Intel Xeon).", "Together these used 6.0 vCPU-hours."]}}